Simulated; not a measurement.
{"formula": "Hf3MnIr2", "space_group": "P4/mmm", "property": "magnetic ground state among collinear orders", "method": {"name": "r²SCAN", "program": "dft", "known_error": "On metals of V to Ni other than oxides and halides in our tests, it told rightly whether a magnet has a net moment or is an antiferromagnet in 82 of 96, made strong magnets' net moments 14% too large on average, and gave moments to 13 of 22 that have no magnetic order. Its competing phases and elements may have used any of our builds. Put on one zero, their energies agreed within 0.13 meV per atom in nine of ten, but about one magnetic run in fifty ended in another state."}, "notes": ["The values leave out spin–orbit coupling."], "values": {"magnetic_order": "none", "kind_of_order_is_decided_in_this_method": true, "net_moment_μB_per_formula_unit": 0.0}, "structure": {"cell": {"a": 3.259, "c": 9.483}, "sites": [["Hf", "1a", 0, 0, 0], ["Hf", "2g", 0, 0, 0.3413], ["Mn", "1d", 0.5, 0.5, 0.5], ["Ir", "2h", 0.5, 0.5, 0.1659]], "relaxed_in": "r²SCAN", "starting_structure": "a calculated one from the Alexandria database"}, "ground_state": {"method": "r²SCAN", "program": "dft", "energy_above_hull_meV_per_atom": 72}, "notes_on_the_results": {"notes": ["This is the lowest state found from 11 collinear starts. With the two compared states relaxed and with the full k-points, this state lies 179 meV per Mn below parallel spins. Of the final runs with clear moments, the lowest is antiferromagnetic, with moments of up to 3.3 μB, and lies 167 meV per Mn above the ground state."]}}